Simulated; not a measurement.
{"formula": "Y2Hf2O5S2", "space_group": "I4/mmm", "property": "Raman spectrum", "method": {"name": "harmonic modes at Γ, from force constants, Born charges and Raman tensors by perturbation theory in r²SCAN, with Placzek's formula for a powder's areas at 532 nm and 300 K, off resonance", "program": "The DFT code, with our own scripts for the modes, their symmetries and their areas", "known_error": "In our tests on 40 insulators, half of 110 measured Raman lines were met within 1.4%, and nine in ten within 7%; the line of largest area was the one that is measured strongest in 8 of 10 crystals (whose spectra we took from memory), and no efficiency was set against a measured one."}, "notes": ["Strongest means of largest area. Widths aren't calculated, and a narrow line may stand taller.", "Only a few kinds of bond are examined in naming a mode's motion, so it may also stretch others.", "Wavevectors q are in the reciprocal axes of the conventional cell.", "The values leave out spin–orbit coupling.", "The remaining notes are on the crystal's structure and ground state.", "The gap in r²SCAN is typically 20 to 30% too narrow, by our tests."], "caution": "Some of these results are doubtful; see the notes after them.", "values": {"lines_allowed_by_symmetry": 10, "strongest_line_cm-1": 612, "strongest_line_percent_of_area": 33, "strongest_line_efficiency_1e-9_per_cm_per_sr": 160, "total_efficiency_1e-9_per_cm_per_sr": 470, "lines": [{"frequency_cm-1": 53, "symmetry": "Eg", "area_percent_of_strongest": 56, "kinetic_energy_and_motion": "Hf 62%, Y 24%"}, {"frequency_cm-1": 129, "symmetry": "Eg", "area_percent_of_strongest": 27, "kinetic_energy_and_motion": "Y 69%, Hf 25%"}, {"frequency_cm-1": 155, "symmetry": "A1g", "area_percent_of_strongest": 5, "kinetic_energy_and_motion": "Y 68%, Hf 17%"}, {"frequency_cm-1": 228, "symmetry": "A1g", "area_percent_of_strongest": 20, "kinetic_energy_and_motion": "Hf 72%, Y 24%"}, {"frequency_cm-1": 235, "symmetry": "Eg", "area_percent_of_strongest": 2, "kinetic_energy_and_motion": "S 91%"}, {"frequency_cm-1": 254, "symmetry": "Eg", "area_percent_of_strongest": "<1", "kinetic_energy_and_motion": "O 89%"}, {"frequency_cm-1": 299, "symmetry": "A1g", "area_percent_of_strongest": 31, "kinetic_energy_and_motion": "S 95%"}, {"frequency_cm-1": 318, "symmetry": "B1g", "area_percent_of_strongest": 58, "kinetic_energy_and_motion": "O 100%"}, {"frequency_cm-1": 510, "symmetry": "A1g", "area_percent_of_strongest": 3, "kinetic_energy_and_motion": "O 86%"}, {"frequency_cm-1": 612, "symmetry": "Eg", "area_percent_of_strongest": 100, "kinetic_energy_and_motion": "O 97%; stretches Hf–O"}], "optical_modes_by_where_symmetry_allows_them": {"Raman": "4A1g + B1g + 5Eg", "infrared": "4A2u + 5Eu", "neither Raman nor infrared": "B2u"}, "mean_electronic_permittivity": 4.79}, "structure": {"cell": {"a": 3.91, "c": 23.669}, "sites": [["Y", "4e", 0, 0, 0.328], ["Hf", "4e", 0, 0, 0.0821], ["O", "2a", 0, 0, 0], ["O", "8g", 0, 0.5, 0.1071], ["S", "4e", 0, 0, 0.2073]], "relaxed_in": "r²SCAN", "starting_structure": "a calculated one from the Alexandria database"}, "ground_state": {"method": "r²SCAN", "program": "dft", "energy_above_hull_meV_per_atom": 26, "magnetic_order": "none"}, "notes_on_the_results": {"notes": ["For the three strongest lines, the sites with at least 15% of the kinetic energy are: O2 (97%) in the Eg line at 612 cm⁻¹; O2 (100%) in the B1g line at 318 cm⁻¹; Hf (62%) and Y (24%) in the Eg line at 53 cm⁻¹. An element's sites are numbered in the structure's order.", "With a least direct gap of only 2.99 eV in r²SCAN, the Raman strengths are rough, and in our test a gap of 1.2 eV gave ZnO the wrong strongest line. They grow fast as a gap narrows, so any error in the gap shows in them, and a laser of 2.33 eV that is near the real gap, or above it, gives other strengths, by resonance.", "Its harmonic spectrum, by frozen waves, has a mode of 36i cm⁻¹ at q = (1/2, 1/2, 0), so the crystal may distort at 0 K, and all of this is for the undistorted structure."]}, "run_times": {"this_property": ["r²SCAN DFPT Γ-point phonons, permittivity and Born charges with their ground state (11 atoms, 100 k-points, further k-points of its own for the field's response): 31 s on 16 vCPUs (AMD EPYC).", "r²SCAN DFPT Raman tensors and χ⁽²⁾ with their ground state (11 atoms, 49 k-points, 200-point k-mesh for the density and further k-points of its own for the field's response): 2.8 min on 16 vCPUs (Intel Xeon).", "Together these used 53 vCPU-minutes."]}}